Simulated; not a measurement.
{"formula": "SrPdCuSi2", "space_group": "I-4m2", "property": "plasma frequency and Fermi velocity", "method": {"name": "r²SCAN", "program": "The DFT code and BoltzTraP2 26.3.1", "known_error": "In our tests on 28 metals, its plasma frequencies missed the measured ones by 13% in the median and were mostly too high, most of all in the magnets Fe and FeSn, at 1.7 and 2.6 times the measured."}, "notes": ["BoltzTraP2 interpolated the bands from 210 irreducible k-points. The sums over the Fermi surface are at 300 K, without spin–orbit coupling. The plasma frequency is Drude's, unscreened. All electrons are taken to have one mean free path λ, which isn't calculated. Correlations that make electrons heavier are left out."], "structure": {"cell": {"a": 4.253, "c": 9.903}, "sites": [["Sr", "2a", 0, 0, 0], ["Pd", "2c", 0, 0.5, 0.25], ["Cu", "2d", 0, 0.5, 0.75], ["Si", "4e", 0, 0, 0.375]], "relaxed_in": "r²SCAN", "starting_structure": "a calculated one, made by putting other elements into a structure from the Materials Project or the Crystallography Open Database and relaxing it with the learned potential PET-OMat"}, "values": {"plasma_frequency_eV": 5.39, "rms_fermi_velocity_1e5_m_per_s": 6.79, "resistivity_times_mean_free_path_1e-16_ohm_m2": 12.3, "lowest_plasma_frequency_eV": 5.12, "highest_plasma_frequency_eV": 5.9, "resistivity_times_mean_free_path_along_best_axis_1e-16_ohm_m2": 10.7, "resistivity_times_mean_free_path_along_worst_axis_1e-16_ohm_m2": 13.2}, "ground_state": {"method": "r²SCAN", "program": "dft", "energy_above_hull_meV_per_atom": 16, "magnetic_order": "none"}, "notes_on_the_results": {"notes": ["The plasma frequency is 5.12 eV in the ab plane and 5.90 along c, with a root mean square of 5.39. On their own k-mesh, these sums have 0.43 states per eV and atom at the Fermi level.", "The resistivity times λ is 13.2 × 10⁻¹⁶ Ω m² in the ab plane and 10.7 along c, with a harmonic mean of 12.3."]}, "run_times": {"this_property": ["r²SCAN single point with band energies, 3 runs (5 atoms, 512 k-points): from 14 s (bands at 89 k-points) to 25 s (bands at 320 k-points) on 4 vCPUs (AMD EPYC), summing to 57 s.", "BoltzTraP2, band interpolation and Boltzmann transport, 2 runs (5 atoms, 4 bands): 12 s (89 irreducible k-points) and 13 s (210 irreducible k-points) on 4 vCPUs (AMD EPYC).", "Together these used 5.5 vCPU-minutes."]}}